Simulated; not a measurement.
{"formula": "K4Cd2SnGe", "space_group": "Amm2", "property": "effective masses", "method": {"name": "r²SCAN without spin–orbit coupling or phonons, as the bare bands' conductivity masses, averaged over each edge's carriers at 300 K", "program": "The DFT code and BoltzTraP2 26.3.1", "known_error": "In our tests against HSE06 with spin–orbit coupling, r²SCAN's mean masses were 8% off for the electrons of 12 semiconductors and 13% off for the holes of nine, which were mostly too light."}, "notes": ["A carrier's mass is the harmonic mean over directions.", "The distance to the next band is the least at one k-point, among the states within 0.1 eV of the edge.", "Coordinates of k are in the reciprocal axes of the conventional cell."], "caution": "The crystal's structure or ground state is in some doubt; see the notes after the results.", "structure": {"cell": {"a": 6.376, "b": 10.737, "c": 8.363}, "sites": [["K", "4d", 0, 0.1686, 0], ["K", "4e", 0.5, 0.1739, 0.2821], ["Cd", "4c", 0.2574, 0, 0.6558], ["Sn", "2a", 0, 0, 0.3883], ["Ge", "2b", 0.5, 0, 0.9067]], "relaxed_in": "r²SCAN", "starting_structure": "a calculated one from the Open Quantum Materials Database"}, "values": {"electron_mass_mₑ": 0.54, "electron_masses_by_direction_mₑ": {"along a": 0.28, "along b": 0.66, "along c": 1.8}, "electron_density_of_states_mass_mₑ": 0.77, "effective_density_of_conduction_states_at_300_K_per_cm3": 1.7e+19, "conduction_bottom_at": "Γ", "distance_to_the_next_conduction_band_eV": 0.58, "hole_mass_mₑ": 0.84, "hole_masses_by_direction_mₑ": {"along b": 0.52, "along a": 0.82, "along c": 2.4}, "hole_density_of_states_mass_mₑ": 0.93, "effective_density_of_valence_states_at_300_K_per_cm3": 2.3e+19, "valence_top_at": "zone-boundary point k = (0, 1, 0)", "distance_to_the_next_valence_band_eV": 0.58}, "ground_state": {"method": "r²SCAN", "program": "dft", "energy_above_hull_meV_per_atom": 2, "magnetic_order": "none"}, "notes_on_the_results": {"notes": ["The remaining notes are on the crystal's structure and ground state.", "In r²SCAN, a gap as narrow as this crystal's is often half the real one, or less."]}, "run_times": {"this_property": ["r²SCAN single point with band energies, 2 runs (8 atoms, 105 k-points): 21 s (bands at 1 k-point) and 32 s (bands at 39 k-points) on 4 vCPUs (Intel Xeon).", "r²SCAN single point with band energies, 5 runs (8 atoms, 105 k-points): from 25 s (bands at 256 k-points) to 49 s (bands at 217 k-points) on 16 vCPUs (Intel Xeon), summing to 2.9 min.", "BoltzTraP2, band interpolation and Boltzmann transport (8 atoms, 3 bands, 727 irreducible k-points): 16 s on 4 vCPUs (AMD EPYC).", "Together these used 51 vCPU-minutes."]}}